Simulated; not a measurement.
{"formula": "Ca4MgGa3", "space_group": "P4/mmm", "property": "relaxed structure and formation energy", "method": {"name": "r²SCAN", "program": "dft", "known_error": "On alloys and other crystals with few anions or none in our tests, it missed measured formation enthalpies by 0.05 eV per atom and volumes by 1.5% on average. Its competing phases and elements may have used any of our builds. Put on one zero, their energies agreed within 0.13 meV per atom in nine of ten, but about one magnetic run in fifty ended in another state."}, "notes": ["A learned potential took the relaxation's first steps, and DFT finished it. No distortion of lower symmetry was looked for, except any that an order of spins or orbitals brings, so the crystal may be unstable against one.", "The hull is built from a list of measured and predicted phases of these elements, in the same method. Most of those were relaxed by a learned potential and then loosely by DFT, which in a few left the potential's cell as it was.", "The states at the Fermi level are averaged over about 0.1 eV.", "A label such as Ga1 counts that element's sites, in the structure's order.", "The formation energy is relative to fcc Ca, hcp Mg and α-Ga.", "Our list of phases has no other structure of this formula, so none was compared."], "structure": {"cell": {"a": 5.261, "c": 7.377}, "sites": [["Ca", "4i", 0, 0.5, 0.2618], ["Mg", "1a", 0, 0, 0], ["Ga", "1b", 0, 0, 0.5], ["Ga", "1c", 0.5, 0.5, 0], ["Ga", "1d", 0.5, 0.5, 0.5]], "relaxed_in": "r²SCAN", "before_relaxation": {"source": "a calculated one from the Alexandria database", "space_group": "P4/mmm", "cell": {"a": 5.235, "c": 7.556}, "sites": [["Ca", "4i", 0, 0.5, 0.2599], ["Mg", "1a", 0, 0, 0], ["Ga", "1b", 0, 0, 0.5], ["Ga", "1c", 0.5, 0.5, 0], ["Ga", "1d", 0.5, 0.5, 0.5]]}}, "values": {"formation_energy_eV_per_atom": -0.382, "energy_above_hull_meV_per_atom": 61, "cohesive_energy_eV_per_atom": 2.7, "band_gap_eV": 0.0, "states_at_fermi_level_per_eV_per_atom": 0.51, "unenhanced_sommerfeld_coefficient_mJ_per_K2_per_mol_of_atoms": 1.19, "density_g_per_cm3": 3.2, "volume_Å3_per_atom": 25.52, "magnetic_order": "none", "dimensions_of_bonding": 3, "is_polar": false, "nearest_neighbours_Å": {"Ca–Ga": 3.16, "Ca–Mg": 3.26}, "neighbours": {"Ca": "6 Ga (4 at 3.16 and 2 at 3.26 Å), 2 Mg at 3.26 Å and 5 Ca (1 at 3.51 and 4 at 3.72 Å)", "Mg": "8 Ca at 3.26 Å", "Ga1": "8 Ca at 3.16 Å [cube]", "Ga2": "8 Ca at 3.26 Å", "Ga3": "8 Ca at 3.16 Å [cube]"}, "shortest_distances_of_other_pairs_Å": {"Mg–Ga": 3.69, "Ga–Ga": 3.69}, "lowest_mixture_of_other_formulas": [{"formula": "Ca8Ga7", "space_group": "P2_13", "share_of_atoms": 0.79, "formation_energy_eV_per_atom": -0.519, "structure_is_by_analogy": true}, {"formula": "CaMg2", "space_group": "P6_3/mmc", "share_of_atoms": 0.188, "formation_energy_eV_per_atom": -0.131, "structure_is_from": "the Materials Project"}, {"formula": "Ca28Ga11", "space_group": "Imm2", "share_of_atoms": 0.023, "formation_energy_eV_per_atom": -0.362, "structure_is_from": "the Materials Project"}], "energy_above_that_mixture_meV_per_atom": 61}, "notes_on_the_results": {"notes": ["The relaxed crystal is itself among the listed phases, one from Alexandria.", "No moments survive from a start with parallel spins."]}, "run_times": {"relaxation_and_ground_state": ["The learned potential PET-MAD, first guess at the structure, which DFT may not use (8 atoms): 18 s on 4 vCPUs (AMD EPYC).", "r²SCAN single point, 4 runs (8 atoms): from 6 s (150 k-points, light settings) to 15 s (490 k-points) on 4 vCPUs (AMD EPYC), summing to 46 s.", "r²SCAN relaxation (8 atoms, 245 k-points, 7 steps): 23 s on 4 vCPUs (AMD EPYC).", "r²SCAN relaxation (8 atoms, 490 k-points, 5 steps): 12 s on 16 vCPUs (AMD EPYC).", "r²SCAN single point with band energies (8 atoms, 216 k-points, bands at 123 k-points): 13 s on 16 vCPUs (AMD EPYC).", "Together these used 12 vCPU-minutes."]}}